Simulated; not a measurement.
{"formula": "Li2MnSiS4", "space_group": "I-4", "property": "effective masses", "method": {"name": "r²SCAN without spin–orbit coupling or phonons, as the bare bands' conductivity masses, averaged over each edge's carriers at 300 K", "program": "The DFT code and BoltzTraP2 26.3.1"}, "notes": ["A carrier's mass is the harmonic mean over directions.", "The distance to the next band is the least at one k-point, among the states within 0.1 eV of the edge.", "The moments are held in their order, which a real crystal may have lost at 300 K. Another order, even of nearly the same energy, can halve or double a heavy mass.", "The remaining notes are on the crystal's structure and ground state.", "r²SCAN can choose the wrong magnetic order, or give one to a crystal that really has none."], "caution": "Some of these results are doubtful; see the notes after them.", "values": {"electron_mass_mₑ": 4.1, "electron_masses_by_direction_mₑ": {"in the ab plane": 3.3, "along c": 8.9}, "electron_density_of_states_mass_mₑ": 3.4, "effective_density_of_conduction_states_at_300_K_per_cm3": 1.6e+20, "distance_to_the_next_conduction_band_of_its_spin_eV": 0.08, "hole_mass_mₑ": 3.9, "hole_masses_by_direction_mₑ": {"in the ab plane": 3.4, "along c": 5.4}, "hole_density_of_states_mass_mₑ": 3.0, "effective_density_of_valence_states_at_300_K_per_cm3": 1.3e+20, "distance_to_the_next_valence_band_of_its_spin_eV": 0.04}, "structure": {"cell": {"a": 5.568, "c": 10.337}, "sites": [["Li", "2a", 0, 0, 0], ["Li", "2c", 0, 0.5, 0.25], ["Mn", "2b", 0, 0, 0.5], ["Si", "2d", 0, 0.5, 0.75], ["S", "8g", 0.223, 0.2769, 0.6326]], "relaxed_in": "r²SCAN", "starting_structure": "a calculated one, made by putting other elements into a structure from the Materials Project or the Crystallography Open Database and relaxing it with the learned potential PET-OMat"}, "ground_state": {"method": "r²SCAN", "program": "dft", "energy_above_hull_meV_per_atom": 6, "magnetic_order": "antiferromagnetic"}, "notes_on_the_results": {"notes": ["The magnetic cell is twice as large as the crystal's primitive cell. That folds the bands, so the next band can be the same one, brought from another wavevector.", "The remaining notes are on the crystal's structure and ground state.", "The crystal lies 6 meV per atom above another structure of this formula, one built by analogy with a form of Li₂MnGeS₄, in space group Pna2_1.", "Without a U, the gap in r²SCAN of a compound with moments on an open d shell can be several times too narrow."], "on_the_method": {"known_error": "We have no test on magnets or on bands as narrow as its electrons' and holes', whose masses depend strongly on the functional, and whose real carriers often hop as small polarons."}}, "run_times": {"this_property": ["r²SCAN single point with band energies, 5 runs (16 atoms, 128 k-points, spin-polarised): from 16 s (bands at 36 k-points) to 72 s (bands at 320 k-points) on 16 vCPUs (Intel Xeon), summing to 3.6 min.", "BoltzTraP2, band interpolation and Boltzmann transport (16 atoms, 16 bands, 247 irreducible k-points): 4 s on 4 vCPUs (AMD EPYC).", "Together these used 58 vCPU-minutes."]}}